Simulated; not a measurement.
{"formula": "TlIn2CrCl6", "space_group": "P2_1/c", "property": "orbital make-up of the electronic states", "method": {"name": "r²SCAN+U+rVV10 (U = 1 eV on Cr), with Löwdin's projections of the states", "program": "our DFT code", "known_error": "In our tests on eleven compounds of Cr to Ni, VASP's U, which acts on other orbitals than our DFT code's, gave the d states 1 to 9 points more of the valence edge, in one made the lowest empty state another band's, and moved the d states' centre up by up to 0.4 eV and the anion's p down by up to 0.6 in the five where those were compared, while another choice of orbitals often changes a share by 10 to 60% of itself."}, "notes": ["Our DFT code projects the states on free atoms' orbitals, made orthogonal by Löwdin's method, and our own script averages over energy, so counts and shares are approximate.", "A shell's centre is the mean energy of the middle 80% of its filled states, over all its element's atoms, and its marks are the means around their 10% and 90% points. Its count includes its share of the bonds, so a formally empty shell has one too.", "Energies are from the valence-band top, and states are counted down to −17 eV. A shell may have gaps between its marks, so its centre is a mean and needn't be a level. Weight in a distant band can pull a mark far out, and the centre too.", "The U lowers the filled states of the shell that it acts on and raises the empty ones, so these figures depend on its size.", "The shares of the highest filled and the lowest empty state are means over any states that are degenerate with them. Those within 0.3 eV can differ, since a flatter band nearby can outweigh that state.", "The rest of the states lies in shells that aren't named, such as most elements' outer s, or in no orbital, as between the atoms. Most metals' empty p shells aren't projected on, so their neighbours' counts and shares take in part of that weight.", "These states are calculated without spin–orbit coupling, which would split In 5p and Tl 6p.", "The remaining notes are on the crystal's structure and ground state.", "In our tests on five chlorides and bromides, the gap in r²SCAN with a U was up to 1.5 eV too narrow.", "r²SCAN+U+rVV10 can choose the wrong magnetic order, or give one to a crystal that really has none."], "values": {"filled_shells": {"Tl 6s": {"electrons_per_atom": 1.9, "centre_eV": -4.28, "lower_mark_eV": -5.8, "upper_mark_eV": -1.5}, "Tl 6p": {"electrons_per_atom": 0.8, "centre_eV": null, "lower_mark_eV": null, "upper_mark_eV": -0.9}, "In 5s": {"electrons_per_atom": 1.8, "centre_eV": -2.22, "lower_mark_eV": -5.4, "upper_mark_eV": -0.3}, "In 5p": {"electrons_per_atom": 0.9, "centre_eV": null, "lower_mark_eV": null, "upper_mark_eV": -1.3}, "Cr 3d": {"electrons_per_atom": 4.5, "centre_eV": -3.23, "lower_mark_eV": -5.9, "upper_mark_eV": -1.6}, "Cl 3p": {"electrons_per_atom": 5.4, "centre_eV": -3.16, "lower_mark_eV": -4.9, "upper_mark_eV": -1.6}}, "shares_within_0.3_eV_of_the_valence_band_top_percent": {"In 5s": 48, "Cl 3p": 37, "In 5p": 5, "Cr 3d": 4, "Tl 6s": 2, "Tl 6p": 2, "the rest": 2}, "shares_within_0.3_eV_of_the_conduction_band_bottom_percent": {"Cr 3d": 58, "Cl 3p": 28, "Tl 6p": 3, "In 5p": 2, "In 5s": 1, "the rest": 7}, "shares_of_the_highest_filled_state_percent": {"In 5s": 48, "Cl 3p": 36, "Cr 3d": 7, "In 5p": 4, "Tl 6s": 3, "the rest": 2}, "shares_of_the_lowest_empty_state_percent": {"Cr 3d": 58, "Cl 3p": 21, "Tl 6p": 6, "In 5p": 5, "In 5s": 1, "the rest": 9}, "other_spins_edge_below_the_valence_band_top_eV": 0.14, "other_spins_edge_above_the_conduction_band_bottom_eV": 1.03, "top_and_bottom_have_opposite_spins": false}, "structure": {"cell": {"a": 6.517, "b": 8.421, "c": 11.019, "beta": 117.91}, "sites": [["Tl", "2a", 0, 0, 0], ["In", "4e", 0.1956, 0.0715, 0.7505], ["Cr", "2d", 0.5, 0, 0.5], ["Cl", "4e", 0.1724, 0.1417, 0.4816], ["Cl", "4e", 0.2708, 0.7292, 0.9074], ["Cl", "4e", 0.4201, 0.0901, 0.2796]], "relaxed_in": "r²SCAN+U+rVV10 (U = 1 eV on Cr)", "starting_structure": "a calculated one from the Alexandria database"}, "ground_state": {"method": "r²SCAN+U+rVV10", "program": "our DFT code", "energy_above_hull_meV_per_atom": 41, "magnetic_order": "ferromagnetic"}, "notes_on_the_results": {"notes": ["Part of Tl 6p lies far down, among the s bands, which pull its lower mark down to −15.4 eV, and can pull its centre too, which comes out at −4.81 eV, so neither is given as a value.", "Part of In 5p lies far down, among the s bands, which pull its lower mark down to −15.6 eV, and can pull its centre too, which comes out at −5.59 eV, so neither is given as a value."]}, "run_times": {"this_property": ["Our DFT code, r²SCAN+U+rVV10 single point with density of states (20 atoms, 36 k-points, 378-point k-mesh for the density of states, spin-polarised): 4.2 min on 16 vCPUs (Intel Xeon)."]}}